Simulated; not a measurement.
{"material": "amorphous SiO₂/largely crystalline HfO₂ with an oxide layer of 75% Eu and 25% Ga", "family": "dipole layers between amorphous silica and largely crystalline hafnia", "design": {"dopant": "Ga", "codopant": "Eu", "share": 75}, "added_cations_1e14_per_cm2": {"Eu": 5.44, "Ga": 1.81}, "method": "Learned potentials made this structure. NEP89 quenched the two films, and PET-MAD relaxed them, and then, with every mass set to 25 u, melted the middle of the stack at 5000 K, held it at 3200 K for 4.5 ps, cooled it to 1400 K in 9 ps and then to 100 K, and relaxed it. r²SCAN in VASP at 420 eV (PAW, Γ point, dipole correction) then relaxed it for up to 12 steps, towards 0.12 eV/Å. Atoms tagged 0 stayed where the potentials put them, and those tagged 2 moved as one body. A threshold shift is the vacuum step of a blank, which is the same stack with a layer of HfO₂, less this stack's. The learned potential is poor for open 4f shells, so it melted Y in place of Eu, and only the DFT relaxation tells the two apart. There Eu is trivalent, with its 4f electrons held in the core, so their levels are left out of the gap. Our DFT code has no PAW file of Eu, Gd or Yb with 4f in the core, so VASP calculated these cells. The undoped ones are our DFT code's.", "check_against_measurements": "This method missed its check: for six elements, differences between mean shifts were 0.32 V off, where 0.25 was allowed and predicting no change gives 0.44. That supports a large change's direction, and not its size. The other quantities are unchecked. No measured shift was compared for Eu. No measured shift was compared for Ga.", "limits": "There is no silicon channel, gate metal or fixed charge, and the layer was put at the interface by hand. The potentials have no explicit long-range electrostatics. PET-MAD's energies favour large dipoles more than r²SCAN's do, so it probably exaggerates differences between layers. The slab's free faces can set its gap. The melt's height is fixed by an assumed volume for each oxide, which the added thickness mostly repeats.", "note": "This is one small glass. Its step scatters from glass to glass by 0.6 to 1.2 V, depending on the layer, so only the mean of many is a prediction. A state's shares are of its weight inside VASP's PAW spheres, and another division would give other shares.", "zero_of_the_shifts": "The blank only adds HfO₂ to HfO₂, which should shift nothing, yet its vacuum step lies 0.26 ± 0.05 V from that of the stack with no layer, for an unknown cause. So the zero of these shifts is unsure by about that much, and those from the blank were mostly more negative than the measured ones.", "threshold_shift_of_all_cells_V": {"mean": -0.338, "standard_error": 0.074, "cells": 128, "mean_from_the_stack_with_no_layer": -0.073}, "r2SCAN": {"vacuum_step_hafnia_less_silica_eV": -0.862, "slab_gap_eV": 3.984, "highest_filled_state_shares": {"O": 0.93, "Si": 0.0, "Hf": 0.02, "Eu": 0.05, "Ga": 0.0}, "lowest_empty_state_shares": {"O": 0.59, "Si": 0.29, "Hf": 0.01, "Eu": 0.06, "Ga": 0.05}, "threshold_shift_V": -0.52, "largest_force_left_eV_per_angstrom": 0.786, "dopants": {"Eu": {"effective_coordination_number": 5.16, "oxygen_bond_angstrom": 2.316, "share_of_its_oxygens_on_Si": 0.44, "share_of_its_oxygens_on_Hf": 0.56}, "Ga": {"effective_coordination_number": 4.29, "oxygen_bond_angstrom": 1.882, "share_of_its_oxygens_on_Si": 0.67, "share_of_its_oxygens_on_Hf": 0.33}}, "Si_O_Si_bridges": 41, "oxygens_on_one_Si": 14, "O_O_bonds": 0}, "structure_from_the_learned_potentials": {"cell_angstrom": [10.5, 10.5, 29.0], "elements": "O O O O O O O O Si O Si O O O Si O Si O O Si O Si O O Si Si Si O O O Si O O O Si O Si O O O Si O O O O O O O O Si Si Si Si O Si O O O O Si O O Si O Si O Si O O O Si Si Hf O O Hf Hf O O O O Hf O O O O O Hf O Hf O O O O Hf O O Hf O Hf O Hf O O O O O O Hf O O O O Hf Hf Hf O Hf O O Hf O O O Hf O Hf O O O Hf Hf O O Hf O Hf O O O Hf O Hf O Eu Eu Ga O Eu O O O O O Eu O Eu O O Eu O O O Ga", "tags": "00101010110110110010100000011110010101010110100010100010111100111010101121212222121221211112112121121212221122221211212211212212212211211112121111111111111111111111", "positions_angstrom": [[5.346, 7.885, 5.496], [6.791, 5.822, 5.897], [7.563, 1.175, 10.589], [0.037, 2.566, 6.712], [7.985, 6.559, 11.551], [3.437, 4.273, 8.131], [8.954, 4.559, 13.022], [1.665, 0.792, 5.744], [4.408, 7.644, 11.526], [9.689, 10.413, 9.391], [1.586, 2.216, 6.506], [7.089, 5.037, 9.665], [9.49, 7.996, 10.186], [2.336, 8.826, 7.243], [8.284, 0.662, 9.328], [1.606, 3.395, 9.845], [7.77, 0.373, 6.345], [4.191, 5.452, 5.873], [4.941, 1.923, 14.808], [1.474, 7.513, 7.719], [4.267, 8.868, 15.902], [8.383, 5.905, 6.166], [7.542, 0.557, 7.941], [5.347, 9.317, 7.693], [9.937, 8.491, 5.956], [5.214, 8.133, 8.807], [2.143, 9.734, 5.882], [1.12, 3.934, 12.409], [5.313, 6.286, 11.26], [4.195, 8.387, 10.034], [10.1, 9.415, 10.66], [5.153, 6.782, 7.892], [8.458, 3.424, 8.032], [4.588, 0.651, 12.1], [2.932, 2.97, 8.946], [1.184, 9.087, 10.973], [5.375, 6.476, 6.295], [4.961, 8.382, 12.798], [8.534, 5.994, 7.792], [2.878, 7.028, 11.713], [9.028, 3.075, 6.534], [3.967, 3.183, 12.588], [9.667, 5.225, 9.96], [8.937, 9.77, 6.046], [0.419, 6.651, 11.718], [9.098, 7.178, 5.42], [3.725, 9.862, 5.44], [1.899, 6.135, 6.939], [9.592, 10.115, 12.019], [8.52, 4.809, 8.902], [6.741, 6.395, 10.514], [2.922, 4.879, 6.7], [5.168, 9.394, 6.064], [10.449, 7.977, 7.411], [4.995, 3.267, 13.929], [0.84, 8.941, 5.177], [6.624, 7.783, 9.611], [9.981, 2.255, 11.133], [6.499, 3.629, 13.414], [0.999, 2.798, 11.247], [6.382, 10.398, 5.631], [2.355, 1.893, 7.893], [1.575, 7.488, 10.876], [3.962, 2.327, 10.017], [3.716, 1.857, 11.611], [8.192, 1.866, 5.837], [2.798, 8.498, 15.272], [2.261, 3.598, 5.909], [1.66, 7.161, 9.291], [8.988, 4.465, 5.682], [9.484, 6.524, 10.952], [7.709, 4.522, 14.086], [3.989, 2.536, 23.397], [1.156, 6.061, 18.133], [2.7, 4.289, 23.767], [5.581, 7.461, 18.42], [1.323, 4.288, 22.298], [0.201, 9.538, 22.001], [7.981, 6.031, 21.807], [7.975, 9.533, 21.806], [9.663, 2.022, 17.119], [3.986, 9.536, 23.398], [4.535, 5.667, 19.422], [5.454, 6.037, 22.0], [5.14, 7.786, 23.819], [6.82, 4.254, 20.185], [2.727, 9.536, 21.815], [5.703, 4.503, 18.263], [9.354, 7.71, 19.526], [8.096, 9.084, 16.206], [1.348, 9.688, 18.254], [7.945, 7.785, 23.759], [10.166, 1.899, 13.938], [7.18, 6.028, 18.295], [1.322, 7.789, 22.299], [9.32, 9.746, 17.98], [2.694, 0.786, 23.769], [2.69, 9.578, 19.708], [3.059, 7.065, 14.498], [3.991, 6.036, 23.395], [9.303, 0.961, 19.855], [6.574, 4.288, 22.292], [6.796, 0.75, 19.945], [10.386, 7.789, 23.823], [5.142, 4.287, 23.82], [2.697, 7.789, 23.771], [7.166, 5.911, 14.572], [9.337, 4.241, 19.22], [9.234, 9.536, 23.39], [2.731, 6.04, 21.814], [0.204, 2.538, 22.001], [5.45, 9.538, 22.003], [1.936, 4.277, 20.157], [9.236, 2.537, 23.391], [8.516, 1.586, 15.36], [0.158, 0.827, 18.424], [5.137, 0.787, 23.822], [2.808, 2.45, 19.595], [7.944, 0.789, 23.755], [10.384, 0.787, 23.819], [0.271, 7.915, 17.717], [4.383, 4.634, 14.591], [7.947, 4.289, 23.768], [6.757, 8.697, 14.882], [6.567, 0.788, 22.29], [7.978, 2.545, 21.807], [8.079, 9.483, 19.609], [0.206, 6.039, 22.006], [10.388, 4.286, 23.821], [1.502, 0.853, 20.198], [1.321, 0.788, 22.297], [9.236, 6.035, 23.393], [4.326, 3.024, 18.403], [9.508, 10.193, 15.248], [6.57, 7.788, 22.289], [1.566, 7.798, 20.236], [2.584, 6.136, 19.639], [3.792, 8.07, 19.004], [1.469, 2.466, 18.125], [2.729, 2.534, 21.816], [8.405, 5.987, 19.781], [5.451, 2.538, 22.002], [8.088, 2.622, 19.651], [8.408, 3.63, 15.319], [0.197, 4.078, 17.247], [2.505, 5.165, 13.72], [10.352, 3.739, 13.822], [7.107, 0.548, 16.295], [0.554, 10.428, 13.737], [5.154, 6.103, 16.983], [0.92, 4.428, 15.155], [1.484, 8.209, 16.175], [6.772, 7.796, 20.192], [7.59, 1.072, 13.56], [5.35, 6.937, 14.875], [2.048, 1.587, 11.713], [5.422, 10.378, 13.987], [9.248, 7.482, 16.6], [3.906, 0.595, 19.254], [5.655, 1.026, 17.933], [6.942, 2.816, 18.027], [6.738, 9.107, 17.996], [2.454, 9.722, 14.246], [8.673, 1.373, 12.151]]}, "structure_after_r2SCAN": {"cell_angstrom": [10.5, 10.5, 29.0], "elements": "O O O O O O O O Si O Si O O O Si O Si O O Si O Si O O Si Si Si O O O Si O O O Si O Si O O O Si O O O O O O O O Si Si Si Si O Si O O O O Si O O Si O Si O Si O O O Si Si Hf O O Hf Hf O O O O Hf O O O O O Hf O Hf O O O O Hf O O Hf O Hf O Hf O O O O O O Hf O O O O Hf Hf Hf O Hf O O Hf O O O Hf O Hf O O O Hf Hf O O Hf O Hf O O O Hf O Hf O Eu Eu Ga O Eu O O O O O Eu O Eu O O Eu O O O Ga", "tags": "00101010110110110010100000011110010101010110100010100010111100111010101121212222121221211112112121121212221122221211212211212212212211211112121111111111111111111111", "positions_angstrom": [[5.346, 7.885, 5.496], [6.791, 5.822, 5.897], [7.597, 1.147, 10.586], [0.037, 2.566, 6.712], [7.752, 6.411, 11.633], [3.437, 4.273, 8.131], [9.232, 5.023, 12.716], [1.665, 0.792, 5.744], [4.384, 7.715, 11.429], [9.508, 10.057, 9.516], [1.586, 2.216, 6.506], [7.028, 5.05, 9.564], [9.417, 7.736, 10.656], [2.336, 8.826, 7.243], [8.223, 0.481, 9.354], [1.657, 3.402, 9.87], [7.77, 0.373, 6.345], [4.191, 5.452, 5.873], [5.15, 2.391, 14.706], [1.474, 7.513, 7.719], [4.22, 8.97, 16.326], [8.383, 5.905, 6.166], [7.542, 0.557, 7.941], [5.347, 9.317, 7.693], [9.937, 8.491, 5.956], [5.214, 8.133, 8.807], [2.143, 9.734, 5.882], [1.261, 3.877, 12.419], [5.182, 6.302, 11.109], [4.152, 8.458, 9.965], [9.975, 9.212, 10.884], [5.153, 6.782, 7.892], [8.458, 3.424, 8.032], [4.776, 0.666, 11.899], [2.932, 2.97, 8.946], [1.1, 9.002, 11.057], [5.375, 6.476, 6.295], [5.01, 8.447, 12.67], [8.534, 5.994, 7.792], [2.869, 7.12, 11.694], [9.028, 3.075, 6.534], [4.183, 3.222, 12.318], [9.568, 5.109, 10.088], [8.937, 9.77, 6.046], [0.552, 6.437, 11.796], [9.098, 7.178, 5.42], [3.725, 9.862, 5.44], [1.899, 6.135, 6.939], [9.6, 10.1, 12.183], [8.52, 4.809, 8.902], [6.665, 6.364, 10.452], [2.922, 4.879, 6.7], [5.168, 9.394, 6.064], [10.449, 7.977, 7.411], [5.142, 3.594, 13.612], [0.84, 8.941, 5.177], [6.618, 7.812, 9.618], [10.12, 2.18, 11.135], [6.651, 3.986, 13.04], [1.123, 2.746, 11.267], [6.382, 10.398, 5.631], [2.355, 1.893, 7.893], [1.495, 7.417, 10.874], [4.04, 2.283, 9.876], [3.862, 1.858, 11.459], [8.192, 1.866, 5.837], [2.903, 8.829, 15.352], [2.261, 3.598, 5.909], [1.622, 7.146, 9.29], [8.988, 4.465, 5.682], [9.404, 6.138, 11.401], [7.858, 4.85, 13.72], [3.836, 3.14, 23.116], [1.2, 6.701, 17.858], [2.547, 4.893, 23.486], [5.314, 7.985, 17.986], [1.17, 4.892, 22.017], [0.048, 10.142, 21.72], [7.828, 6.635, 21.526], [7.822, 10.137, 21.525], [9.495, 2.565, 16.975], [3.832, 10.14, 23.117], [4.406, 6.227, 19.09], [5.301, 6.641, 21.719], [4.986, 8.39, 23.538], [6.668, 4.833, 19.905], [2.574, 10.14, 21.534], [5.588, 5.031, 18.013], [9.228, 8.245, 19.31], [8.042, 9.417, 16.155], [1.305, 10.288, 17.966], [7.792, 8.388, 23.478], [10.368, 2.003, 13.947], [6.978, 6.656, 17.986], [1.169, 8.393, 22.018], [9.229, 10.274, 17.858], [2.541, 1.39, 23.488], [2.597, 10.185, 19.471], [3.061, 7.418, 14.553], [3.838, 6.64, 23.114], [9.217, 1.632, 19.66], [6.421, 4.891, 22.012], [6.694, 1.34, 19.645], [10.233, 8.392, 23.542], [4.988, 4.89, 23.539], [2.544, 8.393, 23.49], [7.407, 6.156, 14.432], [9.148, 4.875, 18.967], [9.081, 10.14, 23.109], [2.578, 6.644, 21.533], [0.05, 3.142, 21.72], [5.297, 10.142, 21.722], [1.79, 4.863, 19.857], [9.083, 3.141, 23.11], [8.598, 1.828, 15.22], [0.037, 1.376, 18.246], [4.984, 1.391, 23.541], [2.692, 3.028, 19.34], [7.791, 1.393, 23.474], [10.231, 1.391, 23.538], [0.232, 8.494, 17.655], [4.48, 4.998, 14.109], [7.794, 4.893, 23.487], [6.695, 8.956, 14.857], [6.414, 1.392, 22.009], [7.825, 3.149, 21.526], [7.893, 10.004, 19.397], [0.053, 6.643, 21.725], [10.235, 4.889, 23.54], [1.388, 1.435, 19.947], [1.168, 1.392, 22.016], [9.082, 6.639, 23.112], [4.199, 3.575, 18.13], [9.496, 10.482, 15.22], [6.417, 8.392, 22.008], [1.362, 8.418, 19.918], [2.509, 6.743, 19.436], [3.752, 8.611, 19.102], [1.376, 2.972, 17.876], [2.576, 3.138, 21.534], [8.158, 6.61, 19.503], [5.298, 3.142, 21.721], [7.97, 3.195, 19.384], [8.651, 3.864, 14.777], [0.162, 4.698, 17.136], [2.423, 5.574, 13.541], [10.445, 3.856, 13.772], [7.093, 0.895, 16.064], [0.786, 10.478, 13.888], [5.008, 6.411, 16.662], [0.897, 4.837, 15.013], [1.348, 8.864, 15.873], [6.661, 8.353, 19.95], [7.642, 1.344, 13.455], [5.466, 7.095, 14.575], [2.217, 1.564, 11.666], [5.479, 10.69, 13.896], [9.261, 7.891, 16.549], [3.783, 1.191, 19.003], [5.499, 1.603, 17.549], [6.842, 3.386, 17.724], [6.667, 9.553, 17.783], [2.96, 10.138, 14.369], [8.777, 1.351, 12.081]]}, "run_times": ["melt and quench of 2 cells with the learned potential PET-MAD, 64 runs (164 atoms): 2,820 to 4,438 s each on 4 vCPUs (AMD EPYC, Intel Xeon).", "r²SCAN relaxation in VASP, 128 runs (164 atoms): 998 to 4,667 s each on 16 vCPUs (AMD EPYC, Intel Xeon).", "HSE06 single point in VASP, 4 runs (164 atoms): 1,735 to 1,908 s each on 16 vCPUs (AMD EPYC, Intel Xeon)."]}